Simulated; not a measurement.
{"material": "amorphous SiO₂/largely crystalline HfO₂ with an oxide layer of 50% Rb and 50% Tb", "family": "dipole layers between amorphous silica and largely crystalline hafnia", "design": {"dopant": "Rb", "codopant": "Tb", "share": 50}, "added_cations_1e14_per_cm2": {"Rb": 3.63, "Tb": 3.63}, "method": "Learned potentials made this structure. NEP89 quenched the two films, and PET-MAD relaxed them, and then, with every mass set to 25 u, melted the middle of the stack at 5000 K, held it at 3200 K for 4.5 ps, cooled it to 1400 K in 9 ps and then to 100 K, and relaxed it. r²SCAN in our DFT code at 500 eV (PAW, Γ point, dipole correction) then relaxed it for up to 12 steps, towards 0.12 eV/Å. Atoms tagged 0 stayed where the potentials put them, and those tagged 2 moved as one body. The undoped stacks' and crystalline oxides' values were calculated beforehand in our DFT code, with the same PAW files. A threshold shift is the vacuum step of a blank, which is the same stack with a layer of HfO₂, less this stack's. The learned potential is poor for open 4f shells, so it melted Y in place of Tb, and only the DFT relaxation tells the two apart. There Tb is trivalent, with its 4f electrons held in the core, so their levels are left out of the gap.", "check_against_measurements": "This method missed its check: for six elements, differences between mean shifts were 0.32 V off, where 0.25 was allowed and predicting no change gives 0.44. That supports a large change's direction, and not its size. The other quantities are unchecked. No measured shift was compared for Rb. No measured shift was compared for Tb.", "limits": "There is no silicon channel, gate metal or fixed charge, and the layer was put at the interface by hand. The potentials have no explicit long-range electrostatics. PET-MAD's energies favour large dipoles more than r²SCAN's do, so it probably exaggerates differences between layers. The slab's free faces can set its gap. The melt's height is fixed by an assumed volume for each oxide, which the added thickness mostly repeats.", "note": "This is one small glass. Its step scatters from glass to glass by 0.6 to 1.2 V, depending on the layer, so only the mean of many is a prediction. A state's shares are as our DFT code divides it among the atoms, and another division would give other shares.", "caution": "Some of these results are doubtful; see the notes after them.", "zero_of_the_shifts": "The blank only adds HfO₂ to HfO₂, which should shift nothing, yet its vacuum step lies 0.26 ± 0.05 V from that of the stack with no layer, for an unknown cause. So the zero of these shifts is unsure by about that much, and those from the blank were mostly more negative than the measured ones.", "threshold_shift_of_all_cells_V": {"mean": -1.155, "standard_error": 0.095, "cells": 125, "mean_from_the_stack_with_no_layer": -0.887}, "r2SCAN": {"vacuum_step_hafnia_less_silica_eV": 0.58, "slab_gap_eV": 3.292, "highest_filled_state_shares": {"O": 0.95, "Si": 0.0, "Hf": 0.04, "Tb": 0.01, "Rb": 0.0}, "lowest_empty_state_shares": {"O": 0.7, "Si": 0.25, "Hf": 0.0, "Tb": 0.01, "Rb": 0.04}, "threshold_shift_V": -1.975, "largest_force_left_eV_per_angstrom": 0.704, "dopants": {"Rb": {"effective_coordination_number": 5.46, "oxygen_bond_angstrom": 2.896, "share_of_its_oxygens_on_Si": 0.61, "share_of_its_oxygens_on_Hf": 0.48}, "Tb": {"effective_coordination_number": 5.37, "oxygen_bond_angstrom": 2.293, "share_of_its_oxygens_on_Si": 0.2, "share_of_its_oxygens_on_Hf": 0.8}}, "Si_O_Si_bridges": 44, "oxygens_on_one_Si": 8, "O_O_bonds": 0}, "structure_from_the_learned_potentials": {"cell_angstrom": [10.5, 10.5, 29.0], "elements": "O O Si O Si O O O O O Si Si O O O O O O O Si O O Si O O O O O Si O O O O Si O Si O Si O O Si O O O Si O O O Si O Si Si Si Si Si O O O O O O O O O Si Si Si Si O Si O Si O O O Hf O O O O O O O Hf Hf O O O O O Hf Hf O O O O O O Hf Hf O O Hf O Hf O O Hf Hf O Hf Hf O O Hf O Hf O O Hf O O O O O O Hf O Hf O O Hf O O O Hf O Hf Hf O O Hf Hf O Tb O Rb Rb O O Rb O O O Rb Tb O Tb Tb O", "tags": "1110110010000111110001001100101010111010100110110100000000110000011111112122121211122221112122111121111112211221122212222121222211221112112221121111111111111111", "positions_angstrom": [[4.701, 3.138, 14.362], [10.341, 4.255, 9.507], [1.322, 0.761, 9.195], [2.556, 7.418, 8.554], [5.539, 2.846, 13.009], [6.714, 1.706, 13.211], [2.048, 0.667, 7.727], [3.734, 3.728, 5.793], [1.255, 9.672, 9.654], [0.396, 8.59, 7.509], [4.088, 7.032, 8.204], [5.14, 9.681, 6.674], [4.251, 5.845, 7.116], [2.539, 1.332, 12.963], [4.216, 0.091, 11.153], [1.352, 8.063, 15.447], [0.768, 7.244, 10.123], [0.821, 5.306, 11.722], [7.866, 5.01, 7.404], [4.957, 4.532, 6.478], [5.914, 10.472, 7.876], [8.316, 10.362, 9.111], [1.022, 4.642, 8.367], [4.654, 8.32, 7.414], [7.895, 1.737, 10.732], [6.17, 8.967, 9.932], [7.579, 8.41, 7.705], [7.849, 2.363, 8.144], [2.057, 6.875, 16.271], [9.134, 9.117, 5.632], [9.467, 3.069, 17.486], [1.551, 3.405, 7.455], [6.963, 4.276, 9.782], [1.189, 8.236, 8.857], [9.092, 0.346, 12.628], [10.114, 4.285, 11.202], [6.731, 10.061, 12.064], [7.139, 3.821, 8.224], [3.201, 6.362, 11.459], [9.204, 5.132, 5.261], [1.802, 6.026, 10.668], [6.347, 9.361, 5.599], [3.873, 10.435, 6.001], [2.205, 5.094, 9.394], [5.445, 9.573, 11.256], [7.524, 7.031, 5.518], [6.202, 6.209, 11.53], [6.528, 4.035, 12.511], [2.306, 0.413, 6.143], [2.271, 1.548, 10.278], [7.704, 5.474, 5.856], [7.001, 9.549, 8.699], [0.225, 5.644, 5.649], [2.143, 3.384, 5.913], [7.676, 8.526, 6.08], [5.615, 3.677, 7.695], [6.231, 4.824, 5.449], [2.024, 1.841, 5.41], [4.871, 6.687, 9.529], [10.3, 1.416, 9.188], [0.423, 7.21, 5.193], [0.58, 5.734, 7.243], [1.295, 9.807, 5.478], [1.266, 4.502, 5.084], [0.193, 8.676, 5.918], [4.756, 6.809, 11.122], [7.112, 4.863, 11.267], [8.653, 1.446, 9.298], [8.704, 5.197, 11.454], [7.7, 0.912, 12.162], [4.504, 2.552, 11.754], [3.315, 1.434, 11.558], [9.269, 6.882, 22.081], [0.891, 5.695, 16.442], [7.52, 9.635, 23.854], [5.772, 8.346, 23.475], [3.984, 0.312, 19.939], [2.274, 4.362, 21.891], [5.56, 7.962, 18.106], [4.023, 1.952, 23.913], [3.842, 8.282, 19.923], [4.081, 2.92, 19.684], [0.593, 8.235, 19.924], [9.276, 3.103, 23.479], [0.521, 0.518, 22.38], [5.777, 4.354, 21.894], [0.525, 1.952, 23.908], [7.608, 0.256, 20.229], [0.537, 0.251, 20.357], [7.457, 5.462, 20.17], [9.27, 8.347, 23.473], [9.341, 9.473, 19.739], [4.017, 9.636, 23.849], [7.521, 7.194, 23.901], [2.781, 2.734, 17.106], [1.834, 10.356, 17.913], [4.03, 5.501, 20.299], [7.652, 8.312, 19.593], [7.521, 5.763, 22.375], [0.852, 3.686, 17.126], [7.656, 2.991, 19.766], [3.571, 6.279, 16.114], [5.849, 9.364, 19.651], [0.72, 3.157, 19.278], [2.167, 9.643, 19.725], [4.018, 7.196, 23.901], [4.021, 4.392, 23.847], [2.421, 3.986, 19.922], [2.88, 1.82, 15.215], [0.517, 9.638, 23.845], [4.02, 5.765, 22.375], [0.322, 9.728, 16.636], [5.493, 5.37, 18.269], [7.525, 1.95, 23.916], [4.022, 0.518, 22.387], [0.523, 4.393, 23.842], [3.972, 6.785, 18.637], [5.775, 9.605, 21.896], [2.272, 6.885, 22.077], [5.776, 3.1, 23.481], [2.274, 1.632, 22.093], [9.529, 0.103, 15.422], [5.771, 6.879, 22.084], [9.456, 0.079, 18.103], [2.269, 9.608, 21.891], [9.274, 4.357, 21.891], [2.274, 3.104, 23.477], [5.774, 1.629, 22.1], [4.327, 1.453, 18.091], [9.844, 8.088, 17.633], [9.272, 1.633, 22.095], [7.523, 0.515, 22.388], [0.463, 5.5, 20.328], [1.587, 0.345, 15.165], [9.382, 5.516, 18.304], [2.27, 8.348, 23.47], [5.974, 0.201, 18.156], [5.879, 4.053, 19.741], [0.52, 5.767, 22.369], [7.526, 4.391, 23.849], [9.265, 9.608, 21.894], [9.355, 4.127, 19.71], [0.502, 6.704, 18.63], [0.522, 7.197, 23.897], [5.244, 4.659, 16.2], [2.217, 7.618, 17.794], [6.47, 9.601, 15.601], [2.418, 8.942, 13.268], [5.814, 2.841, 17.758], [4.78, 8.239, 11.899], [9.217, 5.266, 14.704], [4.249, 0.809, 16.146], [10.101, 3.014, 12.123], [0.992, 2.988, 15.23], [8.924, 8.209, 11.529], [7.859, 1.538, 18.194], [6.935, 5.803, 16.051], [7.435, 6.648, 18.111], [10.497, 1.392, 13.975], [2.251, 5.21, 18.416]]}, "structure_after_r2SCAN": {"cell_angstrom": [10.5, 10.5, 29.0], "elements": "O O Si O Si O O O O O Si Si O O O O O O O Si O O Si O O O O O Si O O O O Si O Si O Si O O Si O O O Si O O O Si O Si Si Si Si Si O O O O O O O O O Si Si Si Si O Si O Si O O O Hf O O O O O O O Hf Hf O O O O O Hf Hf O O O O O O Hf Hf O O Hf O Hf O O Hf Hf O Hf Hf O O Hf O Hf O O Hf O O O O O O Hf O Hf O O Hf O O O Hf O Hf Hf O O Hf Hf O Tb O Rb Rb O O Rb O O O Rb Tb O Tb Tb O", "tags": "1110110010000111110001001100101010111010100110110100000000110000011111112122121211122221112122111121111112211221122212222121222211221112112221121111111111111111", "positions_angstrom": [[4.775, 3.076, 14.054], [10.314, 4.277, 9.461], [1.348, 0.762, 9.19], [2.556, 7.418, 8.554], [5.678, 2.808, 12.755], [6.799, 1.671, 13.091], [2.048, 0.667, 7.727], [3.734, 3.728, 5.793], [1.314, 9.675, 9.646], [0.396, 8.59, 7.509], [4.088, 7.032, 8.204], [5.14, 9.681, 6.674], [4.251, 5.845, 7.116], [3.005, 1.172, 12.746], [4.451, 0.107, 10.773], [1.92, 7.947, 14.878], [0.754, 7.262, 10.121], [0.797, 5.308, 11.699], [7.866, 5.01, 7.404], [4.957, 4.532, 6.478], [5.914, 10.472, 7.876], [8.339, 10.372, 8.989], [1.022, 4.642, 8.367], [4.654, 8.32, 7.414], [7.874, 1.682, 10.645], [6.276, 8.851, 9.916], [7.579, 8.41, 7.705], [7.849, 2.363, 8.144], [2.634, 6.743, 15.673], [9.134, 9.117, 5.632], [9.972, 2.488, 16.229], [1.551, 3.405, 7.455], [6.973, 4.323, 9.764], [1.189, 8.236, 8.857], [9.202, 0.388, 12.522], [10.051, 4.359, 11.14], [6.81, 9.989, 12.057], [7.139, 3.821, 8.224], [3.154, 6.4, 11.453], [9.204, 5.132, 5.261], [1.772, 6.037, 10.66], [6.347, 9.361, 5.599], [3.873, 10.435, 6.001], [2.195, 5.096, 9.393], [5.551, 9.528, 11.191], [7.524, 7.031, 5.518], [6.11, 6.189, 11.579], [6.708, 4.033, 12.477], [2.306, 0.413, 6.143], [2.363, 1.565, 10.189], [7.704, 5.474, 5.856], [7.001, 9.549, 8.699], [0.225, 5.644, 5.649], [2.143, 3.384, 5.913], [7.676, 8.526, 6.08], [5.615, 3.677, 7.695], [6.231, 4.824, 5.449], [2.024, 1.841, 5.41], [4.846, 6.68, 9.54], [10.335, 1.415, 9.178], [0.423, 7.21, 5.193], [0.58, 5.734, 7.243], [1.295, 9.807, 5.478], [1.266, 4.502, 5.084], [0.193, 8.676, 5.918], [4.702, 6.837, 11.135], [7.135, 4.955, 11.23], [8.68, 1.422, 9.254], [8.706, 5.368, 11.357], [7.78, 0.859, 12.07], [4.744, 2.589, 11.408], [3.59, 1.417, 11.29], [9.827, 6.623, 21.495], [1.488, 5.572, 15.886], [8.077, 9.376, 23.269], [6.33, 8.087, 22.889], [4.514, 0.057, 19.377], [2.832, 4.103, 21.305], [6.127, 7.701, 17.58], [4.581, 1.693, 23.328], [4.409, 8.018, 19.392], [4.614, 2.683, 19.132], [1.13, 7.961, 19.298], [9.834, 2.844, 22.893], [1.079, 0.259, 21.794], [6.335, 4.095, 21.308], [1.083, 1.693, 23.322], [8.115, -0.007, 19.625], [1.109, -0.016, 19.786], [8.086, 5.19, 19.547], [9.828, 8.088, 22.887], [9.881, 9.185, 19.232], [4.574, 9.377, 23.263], [8.078, 6.935, 23.316], [3.105, 2.548, 16.73], [2.34, 10.035, 17.355], [4.604, 5.204, 19.706], [8.186, 8.039, 19.078], [8.079, 5.504, 21.789], [1.236, 3.522, 16.583], [8.211, 2.722, 18.985], [4.155, 6.179, 15.468], [6.394, 9.134, 19.095], [1.087, 2.902, 18.664], [2.711, 9.378, 19.158], [4.576, 6.937, 23.315], [4.579, 4.132, 23.261], [2.898, 3.681, 19.308], [3.14, 1.688, 14.764], [1.075, 9.378, 23.26], [4.578, 5.506, 21.789], [0.745, 9.451, 16.164], [6.084, 5.162, 17.668], [8.083, 1.691, 23.33], [4.58, 0.259, 21.801], [1.081, 4.134, 23.256], [4.526, 6.534, 18.13], [6.333, 9.346, 21.31], [2.83, 6.626, 21.491], [6.334, 2.841, 22.896], [2.832, 1.373, 21.507], [9.667, -0.428, 15.082], [6.329, 6.62, 21.499], [10.058, -0.182, 17.646], [2.827, 9.349, 21.305], [9.831, 4.098, 21.306], [2.832, 2.845, 22.891], [6.332, 1.37, 21.514], [4.82, 1.24, 17.524], [10.238, 7.69, 17.084], [9.83, 1.374, 21.509], [8.081, 0.256, 21.802], [0.97, 5.262, 19.725], [1.63, 0.333, 14.835], [10.067, 4.947, 17.534], [2.828, 8.089, 22.884], [6.439, -0.059, 17.542], [6.404, 3.787, 19.098], [1.078, 5.508, 21.783], [8.084, 4.132, 23.264], [9.823, 9.349, 21.308], [9.826, 3.888, 19.259], [1.049, 6.404, 18.008], [1.08, 6.938, 23.311], [5.775, 4.571, 15.6], [2.788, 7.379, 17.236], [5.648, 8.807, 15.078], [1.781, 9.17, 12.488], [6.278, 2.618, 17.144], [4.743, 8.295, 11.876], [9.8, 4.932, 14.262], [4.533, 0.616, 15.644], [9.942, 3.118, 12.094], [1.555, 3.04, 14.653], [8.821, 8.208, 13.309], [8.361, 1.157, 17.455], [7.473, 5.785, 15.396], [8.09, 6.48, 17.488], [10.353, 1.487, 14.153], [2.799, 4.987, 17.894]]}, "notes_on_the_results": {"known_limit": "Where our DFT code holds a lanthanide's 4f shell in the core, it uses pslibrary's PAW files with an added f projector. That projector was set by agreement with VASP, so a repeat in VASP isn't wholly independent. "}, "run_times": ["melt and quench of 2 cells with the learned potential PET-MAD, 64 runs (160 atoms): 2,003 to 4,885 s each on 4 vCPUs (AMD EPYC, Intel Xeon).", "r²SCAN relaxation in our DFT code, 125 runs (160 atoms): 117 to 984 s each on 16 vCPUs (AMD EPYC, Intel Xeon).", "HSE06 single point in our DFT code, 4 runs (160 atoms): 508 to 634 s each on 16 vCPUs (AMD EPYC)."]}